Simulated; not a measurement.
{"formula": "P2Se5", "space_group": "P2_1/c", "property": "relaxed structure and ground state", "method": {"name": "PBE+D3", "program": "dft", "in_general": "The crystal is relaxed with density functional theory in a plane-wave PAW code, using PBE+D3, with spin. That is PBE, a GGA functional, with the D3(BJ) correction for dispersion forces. DFT starts from a learned potential's guess (PET-MAD or PET-OMat) where that lies near the starting structure, and from the starting structure too where the guess goes far. A few collinear magnetic orders are tried wherever a moment survives, and the relaxation keeps the starting symmetry unless such an order lowers it. All this is at 0 K, for perfectly ordered crystals, without zero-point energy, spin–orbit coupling or a Hubbard U."}, "values": {"volume_Å3_per_atom": 24.88, "density_g_per_cm3": 4.36, "formation_energy_eV_per_atom": 0.022, "band_gap_eV": 0.9, "least_direct_gap_eV": 0.91, "magnetic_order": "none"}, "structure": {"cell": {"a": 6.885, "b": 19.843, "c": 5.551, "beta": 113.29}, "sites": [["P", "4e", 0.2229, 0.0453, 0.2957], ["P", "4e", 0.2297, 0.1655, 0.7462], ["Se", "4e", 0.0583, 0.6942, 0.1238], ["Se", "4e", 0.0699, 0.6074, 0.4357], ["Se", "4e", 0.2317, 0.0503, 0.7092], ["Se", "4e", 0.4882, 0.6938, 0.8525], ["Se", "4e", 0.4823, 0.6058, 0.153]], "relaxed_in": "PBE+D3", "starting_structure": "a measured one from the Crystallography Open Database", "before_relaxation": {"space_group": "P2_1/c", "cell": {"a": 6.944, "b": 20.42, "c": 5.836, "beta": 114.15}, "sites": [["P", "4e", 0.2165, 0.0462, 0.2966], ["P", "4e", 0.2263, 0.1668, 0.6957], ["Se", "4e", 0.0584, 0.6918, 0.1571], ["Se", "4e", 0.0705, 0.6048, 0.4359], ["Se", "4e", 0.2267, 0.0569, 0.6822], ["Se", "4e", 0.495, 0.6908, 0.8925], ["Se", "4e", 0.4959, 0.6034, 0.1653]]}}, "measured": ["Measured at 295 K: a = 6.944 Å, b = 20.420 Å, c = 5.836 Å and β = 114.15° (Blachnik et al., Acta Crystallographica C, 1994; COD 2009739). The relaxed volume is 7.8% smaller. In the measured cell, the relaxed fractional coordinates put every atom within 0.29 Å of its measured place."], "notes_on_the_results": {"notes": ["Relaxed P₂Se₅: space group P2_1/c, 28 atoms in the primitive cell, 24.88 Å³ per atom, 4.36 g/cm³", "Neighbours: P1 and P2 have 3 Se at 2.27 to 2.29 Å. Se1, Se2, Se4 and Se5 have 1 P at 2.28 to 2.29 Å and 1 Se at 2.42 to 2.43 Å (P–Se–Se 102 to 104°). Se3 has 2 P at 2.27 and 2.29 Å (98° apart).", "The strongest bonds, judged by their lengths, form separate P₂Se₅ groups, and the shortest contact between those is P–Se at 3.28 Å.", "Formation energy: 0.022 eV per atom, from black P (space group Cmce; measured enthalpies usually start from red P or else from white P, which lies higher) and trigonal Se (space group P3_121).", "Magnetism: no moments survive from a start with parallel spins.", "Band gap (PBE+D3): 0.90 eV, indirect, from a point near k = (0, 0.05, 0.46) to a point near k = (0.05, 0, 0.41). At their nearest, the two edges' k-points lie 0.07 Å⁻¹ apart. The least direct gap is 0.91 eV, at a point near k = (0.02, 0, 0.44). Here k is in the reciprocal axes of the conventional cell."]}, "run_times": {"this_calculation": ["PBE+D3 single point (28 atoms, 12 k-points, spin-polarised): 27 s on 4 vCPUs (AMD EPYC).", "PBE+D3 relaxation, 4 runs (28 atoms): from 14 s (16 k-points, 6 steps) to 52 s (30 k-points, 6 steps) on 16 vCPUs, summing to 1.9 min.", "PBE+D3 single point with band energies, 3 runs (28 atoms, 48 k-points): from 14 s (bands at 31 k-points) to 26 s (bands at 94 k-points) on 16 vCPUs, summing to 65 s.", "s-dftd3, D3 dispersion energies at several volumes (28 atoms): 1 s on 4 vCPUs (AMD EPYC).", "Together these used 50 vCPU-minutes."]}}